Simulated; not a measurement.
{"formula": "RbMo3Te3", "space_group": "P6_3/m", "property": "plasma frequency and Fermi velocity", "method": {"name": "r²SCAN+rVV10", "program": "The DFT code and BoltzTraP2 26.3.1", "known_error": "In our tests on 28 metals, its plasma frequencies missed the measured ones by 13% in the median and were mostly too high, most of all in the magnets Fe and FeSn, at 1.7 and 2.6 times the measured."}, "caution": "Some of these results are doubtful; see the notes after them.", "values": {"plasma_frequency_eV": null, "rms_fermi_velocity_1e5_m_per_s": null, "resistivity_times_mean_free_path_1e-16_ohm_m2": null}, "structure": {"cell": {"a": 9.854, "c": 4.59}, "sites": [["Rb", "2c", "1/3", "2/3", 0.25], ["Mo", "6h", 0.0264, 0.166, 0.25], ["Te", "6h", 0.3552, 0.299, 0.25]], "relaxed_in": "r²SCAN+rVV10", "starting_structure": "a calculated one from the Materials Project"}, "ground_state": {"method": "r²SCAN+rVV10", "program": "dft", "energy_above_hull_meV_per_atom": 0, "magnetic_order": "none"}, "notes_on_the_results": {"notes": ["The sums over the Fermi surface are at 300 K, without spin–orbit coupling. The plasma frequency is Drude's, unscreened. All electrons are taken to have one mean free path λ, which isn't calculated. Correlations that make electrons heavier are left out. The figures below failed a check, so they are only a guide, and aren't given as values.", "The plasma frequency is 0.16 eV in the ab plane and 2.14 along c, with a root mean square of 1.24. The root-mean-square velocity is 3.85 × 10⁵ m/s. On their own k-mesh, these sums have 0.11 states per eV and atom at the Fermi level.", "The resistivity times λ is 1700 × 10⁻¹⁶ Ω m² in the ab plane and 62.3 along c, with a harmonic mean of 174. A product of over 999 isn't given as a value, since it is only rough, and the k-mesh's noise can make it far too low.", "These figures aren't settled: between the two densest k-meshes that were used, the lowest, the middle and the highest plasma frequency differ by 0.00, 0.00 and 0.29 eV, and their root mean square by 13%.", "A plasma frequency under 0.2 eV may be mostly the k-mesh's noise.", "These figures fail our check of the slopes at some points, where the interpolated ones are about 21% too shallow.", "The remaining notes are on the crystal's structure and ground state.", "The ground state's bands, in r²SCAN+rVV10, touch or overlap only slightly, and that functional can close a real gap."]}, "run_times": {"this_property": ["r²SCAN+rVV10 single point with band energies, 22 runs (14 atoms, 112 k-points): from 9 s (bands at 30 k-points) to 1.9 min (bands at 1,240 k-points) on 16 vCPUs, summing to 20 min.", "BoltzTraP2, band interpolation and Boltzmann transport, 5 runs (14 atoms, 3 bands): from 3 s (30 irreducible k-points) to 12 s (1,281 irreducible k-points) on 4 vCPUs (AMD EPYC), summing to 25 s.", "BoltzTraP2, band interpolation and Boltzmann transport, 2 runs (14 atoms, 3 bands): 58 s (3,567 irreducible k-points) and 7.8 min (9,922 irreducible k-points) on 32 vCPUs (AMD EPYC).", "Together these used 10 vCPU-hours."]}}